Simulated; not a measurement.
{"formula": "CuFeAlO4", "space_group": "P2_1", "property": "infrared spectrum", "method": {"name": "r²SCAN+U (U = 2.5 eV on Fe), from the harmonic vibrations at Γ and the Born charges, with those charges from Berry phases, and with the electronic permittivity in HSE06", "program": "dft", "known_error": "In our tests of r²SCAN on 200 measured infrared and Raman lines of 41 crystals, half of the frequencies were within 1.6% and nine in ten within 7%, soft ones worst, but no intensity was compared with a measurement; none of those tests was on a magnet."}, "notes": ["In our tests HSE06's electronic permittivity was 5% below the measured one in MnO, and 7 to 25% below PBEsol+U's in four oxides.", "By symmetry, the optical modes are 41A + 40B, seen in both Raman and infrared spectra.", "Only a few kinds of bond are examined in naming a mode's motion, so it may also stretch others.", "The lines are at their harmonic, transverse frequencies. Stability away from Γ wasn't calculated. Intensities are areas, averaged over directions and for a mole of the formula as it's written. A relative one has the largest as 100. Brackets give the direction of the field that is absorbed. Only the main shares of the kinetic energy are given.", "The remaining notes are on the crystal's structure and ground state.", "r²SCAN binds monovalent Cu in oxides too weakly against divalent Cu and the metal, by about 0.1 eV for each Cu atom in our test against measurement. So it makes Cu₂O unstable against CuO and Cu, though the real one is stable.", "r²SCAN+U can choose the wrong magnetic order, or give one to a crystal that really has none."], "caution": "The crystal's structure or ground state is in some doubt; see the notes after the results.", "structure": {"cell": {"a": 5.733, "b": 8.369, "c": 5.788, "beta": 91.06}, "sites": [["Cu", "2a", 0.0025, 0, 0.2526], ["Cu", "2a", 0.2484, 0.7437, 0.5017], ["Fe", "2a", 0.2467, 0.1199, 0.7528], ["Fe", "2a", 0.2586, 0.3771, 0.2437], ["Al", "2a", 0.2495, 0.7489, 0.0012], ["Al", "2a", 0.497, 0.4966, 0.7495], ["O", "2a", 0.0141, 0.762, 0.7784], ["O", "2a", 0.0346, 0.7332, 0.2433], ["O", "2a", 0.258, 0.4944, 0.5249], ["O", "2a", 0.2634, 0.5183, 0.9782], ["O", "2a", 0.2626, 0.9816, 0.0208], ["O", "2a", 0.2678, 0.0008, 0.4738], ["O", "2a", 0.4763, 0.7324, 0.7571], ["O", "2a", 0.4979, 0.7667, 0.2231]], "relaxed_in": "r²SCAN+U (U = 2.5 eV on Fe)", "starting_structure": "a calculated one from the Open Quantum Materials Database"}, "values": {"infrared_active_lines": 81, "strongest_line_cm-1": 601, "its_intensity_km_per_mol": 556, "total_intensity_km_per_mol": 5322, "highest_polar_longitudinal_frequency_cm-1": 791, "lines": [{"frequency_cm-1": 125, "symmetry": "A (∥ b)", "relative_intensity": 0, "raman_active": true, "kinetic_energy": "Cu 36%, Fe 35%, O 25%"}, {"frequency_cm-1": 129, "symmetry": "B (⊥ b)", "relative_intensity": 0, "raman_active": true, "kinetic_energy": "O 46%, Cu 45%"}, {"frequency_cm-1": 131, "symmetry": "A (∥ b)", "relative_intensity": 0, "raman_active": true, "kinetic_energy": "Cu 59%, Fe 20%, O 16%"}, {"frequency_cm-1": 138, "symmetry": "A (∥ b)", "relative_intensity": 0, "raman_active": true, "kinetic_energy": "Cu 44%, O 32%"}, {"frequency_cm-1": 141, "symmetry": "A (∥ b)", "relative_intensity": 0, "raman_active": true, "kinetic_energy": "Cu 53%, O 21%, Fe 17%"}, {"frequency_cm-1": 144, "symmetry": "B (⊥ b)", "relative_intensity": 0, "raman_active": true, "kinetic_energy": "Cu 67%, O 21%"}, {"frequency_cm-1": 159, "symmetry": "A (∥ b)", "relative_intensity": 0, "raman_active": true, "kinetic_energy": "O 41%, Fe 29%, Cu 27%"}, {"frequency_cm-1": 163, "symmetry": "B (⊥ b)", "relative_intensity": 0, "raman_active": true, "kinetic_energy": "Cu 77%"}, {"frequency_cm-1": 170, "symmetry": "B (⊥ b)", "relative_intensity": 0, "raman_active": true, "kinetic_energy": "Cu 37%, Fe 33%, O 28%"}, {"frequency_cm-1": 175, "symmetry": "A (∥ b)", "relative_intensity": 2, "raman_active": true, "kinetic_energy": "O 36%, Cu 35%, Fe 23%"}, {"frequency_cm-1": 185, "symmetry": "B (⊥ b)", "relative_intensity": 2, "raman_active": true, "kinetic_energy": "Cu 59%, O 21%, Fe 15%"}, {"frequency_cm-1": 188, "symmetry": "A (∥ b)", "relative_intensity": 0, "raman_active": true, "kinetic_energy": "Cu 50%, Fe 36%"}, {"frequency_cm-1": 197, "symmetry": "A (∥ b)", "relative_intensity": 0, "raman_active": true, "kinetic_energy": "Cu 52%, Fe 22%, O 17%"}, {"frequency_cm-1": 198, "symmetry": "B (⊥ b)", "relative_intensity": 0, "raman_active": true, "kinetic_energy": "O 35%, Cu 31%, Fe 30%"}, {"frequency_cm-1": 200, "symmetry": "A (∥ b)", "relative_intensity": 0, "raman_active": true, "kinetic_energy": "Fe 49%, Cu 22%, O 21%"}, {"frequency_cm-1": 209, "symmetry": "A (∥ b)", "relative_intensity": 1, "raman_active": true, "kinetic_energy": "Fe 45%, Cu 25%, O 18%"}, {"frequency_cm-1": 216, "symmetry": "B (⊥ b)", "relative_intensity": 0, "raman_active": true, "kinetic_energy": "Fe 41%, Cu 40%"}, {"frequency_cm-1": 221, "symmetry": "B (⊥ b)", "relative_intensity": 0, "raman_active": true, "kinetic_energy": "Fe 74%, O 22%"}, {"frequency_cm-1": 228, "symmetry": "B (⊥ b)", "relative_intensity": 0, "raman_active": true, "kinetic_energy": "Fe 75%"}, {"frequency_cm-1": 234, "symmetry": "B (⊥ b)", "relative_intensity": 2, "raman_active": true, "kinetic_energy": "Fe 57%, O 18%"}, {"frequency_cm-1": 235, "symmetry": "A (∥ b)", "relative_intensity": 0, "raman_active": true, "kinetic_energy": "O 52%, Fe 40%"}, {"frequency_cm-1": 240, "symmetry": "B (⊥ b)", "relative_intensity": 0, "raman_active": true, "kinetic_energy": "Fe 42%, Cu 36%"}, {"frequency_cm-1": 254, "symmetry": "A (∥ b)", "relative_intensity": 13, "raman_active": true, "kinetic_energy": "O 32%, Fe 27%, Cu 25%"}, {"frequency_cm-1": 255, "symmetry": "A (∥ b)", "relative_intensity": 7, "raman_active": true, "kinetic_energy": "Fe 29%, Cu 29%, O 26%"}, {"frequency_cm-1": 267, "symmetry": "B (⊥ b)", "relative_intensity": 2, "raman_active": true, "kinetic_energy": "O 58%, Al 32%"}, {"frequency_cm-1": 282, "symmetry": "A (∥ b)", "relative_intensity": 6, "raman_active": true, "kinetic_energy": "O 73%, Fe 16%"}, {"frequency_cm-1": 288, "symmetry": "B (⊥ b)", "relative_intensity": 3, "raman_active": true, "kinetic_energy": "O 57%, Al 27%"}, {"frequency_cm-1": 305, "symmetry": "B (⊥ b)", "relative_intensity": 8, "raman_active": true, "kinetic_energy": "O 61%, Al 25%"}, {"frequency_cm-1": 312, "symmetry": "B (⊥ b)", "relative_intensity": 2, "raman_active": true, "kinetic_energy": "O 66%, Fe 23%"}, {"frequency_cm-1": 314, "symmetry": "A (∥ b)", "relative_intensity": 4, "raman_active": true, "kinetic_energy": "O 70%"}, {"frequency_cm-1": 323, "symmetry": "A (∥ b)", "relative_intensity": 0, "raman_active": true, "kinetic_energy": "O 74%"}, {"frequency_cm-1": 332, "symmetry": "A (∥ b)", "relative_intensity": 0, "raman_active": true, "kinetic_energy": "O 61%, Fe 18%"}, {"frequency_cm-1": 334, "symmetry": "B (⊥ b)", "relative_intensity": 5, "raman_active": true, "kinetic_energy": "O 78%, Al 15%"}, {"frequency_cm-1": 347, "symmetry": "B (⊥ b)", "relative_intensity": 34, "raman_active": true, "kinetic_energy": "O 57%, Al 21%, Cu 16%"}, {"frequency_cm-1": 354, "symmetry": "A (∥ b)", "relative_intensity": 0, "raman_active": true, "kinetic_energy": "Al 44%, O 44%"}, {"frequency_cm-1": 358, "symmetry": "A (∥ b)", "relative_intensity": 32, "raman_active": true, "kinetic_energy": "O 71%"}, {"frequency_cm-1": 370, "symmetry": "B (⊥ b)", "relative_intensity": 11, "raman_active": true, "kinetic_energy": "O 56%, Cu 23%, Al 17%"}, {"frequency_cm-1": 378, "symmetry": "B (⊥ b)", "relative_intensity": 6, "raman_active": true, "kinetic_energy": "O 78%"}, {"frequency_cm-1": 380, "symmetry": "A (∥ b)", "relative_intensity": 68, "raman_active": true, "kinetic_energy": "O 65%, Al 29%", "motion": "stretches Al–O"}, {"frequency_cm-1": 385, "symmetry": "B (⊥ b)", "relative_intensity": 11, "raman_active": true, "kinetic_energy": "O 65%, Cu 15%"}, {"frequency_cm-1": 386, "symmetry": "A (∥ b)", "relative_intensity": 8, "raman_active": true, "kinetic_energy": "O 60%, Al 26%"}, {"frequency_cm-1": 399, "symmetry": "A (∥ b)", "relative_intensity": 0, "raman_active": true, "kinetic_energy": "O 43%, Al 27%, Fe 17%"}, {"frequency_cm-1": 412, "symmetry": "A (∥ b)", "relative_intensity": 0, "raman_active": true, "kinetic_energy": "O 55%, Al 25%, Cu 16%"}, {"frequency_cm-1": 436, "symmetry": "B (⊥ b)", "relative_intensity": 8, "raman_active": true, "kinetic_energy": "O 51%, Al 43%"}, {"frequency_cm-1": 438, "symmetry": "A (∥ b)", "relative_intensity": 0, "raman_active": true, "kinetic_energy": "O 58%, Al 29%", "motion": "stretches Al–O"}, {"frequency_cm-1": 442, "symmetry": "B (⊥ b)", "relative_intensity": 6, "raman_active": true, "kinetic_energy": "O 72%, Al 16%", "motion": "stretches Al–O"}, {"frequency_cm-1": 444, "symmetry": "A (∥ b)", "relative_intensity": 33, "raman_active": true, "kinetic_energy": "O 66%, Al 29%", "motion": "stretches Al–O"}, {"frequency_cm-1": 450, "symmetry": "B (⊥ b)", "relative_intensity": 2, "raman_active": true, "kinetic_energy": "O 69%, Al 22%", "motion": "stretches Al–O"}, {"frequency_cm-1": 460, "symmetry": "A (∥ b)", "relative_intensity": 0, "raman_active": true, "kinetic_energy": "O 81%"}, {"frequency_cm-1": 464, "symmetry": "B (⊥ b)", "relative_intensity": 48, "raman_active": true, "kinetic_energy": "O 59%, Al 39%"}, {"frequency_cm-1": 466, "symmetry": "B (⊥ b)", "relative_intensity": 17, "raman_active": true, "kinetic_energy": "O 53%, Al 35%"}, {"frequency_cm-1": 487, "symmetry": "A (∥ b)", "relative_intensity": 16, "raman_active": true, "kinetic_energy": "O 76%"}, {"frequency_cm-1": 490, "symmetry": "B (⊥ b)", "relative_intensity": 17, "raman_active": true, "kinetic_energy": "O 48%, Al 38%"}, {"frequency_cm-1": 496, "symmetry": "A (∥ b)", "relative_intensity": 22, "raman_active": true, "kinetic_energy": "O 50%, Al 40%", "motion": "stretches Al–O"}, {"frequency_cm-1": 501, "symmetry": "B (⊥ b)", "relative_intensity": 31, "raman_active": true, "kinetic_energy": "O 81%", "motion": "stretches Al–O"}, {"frequency_cm-1": 511, "symmetry": "A (∥ b)", "relative_intensity": 9, "raman_active": true, "kinetic_energy": "O 82%"}, {"frequency_cm-1": 513, "symmetry": "B (⊥ b)", "relative_intensity": 11, "raman_active": true, "kinetic_energy": "O 87%"}, {"frequency_cm-1": 523, "symmetry": "A (∥ b)", "relative_intensity": 15, "raman_active": true, "kinetic_energy": "O 81%", "motion": "stretches Fe–O and Al–O"}, {"frequency_cm-1": 524, "symmetry": "B (⊥ b)", "relative_intensity": 76, "raman_active": true, "kinetic_energy": "O 65%, Al 29%", "motion": "stretches Al–O"}, {"frequency_cm-1": 528, "symmetry": "B (⊥ b)", "relative_intensity": 37, "raman_active": true, "kinetic_energy": "O 85%"}, {"frequency_cm-1": 530, "symmetry": "A (∥ b)", "relative_intensity": 3, "raman_active": true, "kinetic_energy": "Al 49%, O 47%", "motion": "stretches Al–O"}, {"frequency_cm-1": 535, "symmetry": "B (⊥ b)", "relative_intensity": 35, "raman_active": true, "kinetic_energy": "O 63%, Al 33%", "motion": "stretches Al–O"}, {"frequency_cm-1": 543, "symmetry": "A (∥ b)", "relative_intensity": 0, "raman_active": true, "kinetic_energy": "O 88%"}, {"frequency_cm-1": 543, "symmetry": "B (⊥ b)", "relative_intensity": 11, "raman_active": true, "kinetic_energy": "O 80%", "motion": "stretches Al–O"}, {"frequency_cm-1": 550, "symmetry": "A (∥ b)", "relative_intensity": 3, "raman_active": true, "kinetic_energy": "O 74%, Al 20%"}, {"frequency_cm-1": 560, "symmetry": "A (∥ b)", "relative_intensity": 2, "raman_active": true, "kinetic_energy": "O 84%", "motion": "stretches Fe–O and Al–O"}, {"frequency_cm-1": 569, "symmetry": "A (∥ b)", "relative_intensity": 0, "raman_active": true, "kinetic_energy": "O 77%, Al 19%", "motion": "stretches Al–O"}, {"frequency_cm-1": 581, "symmetry": "B (⊥ b)", "relative_intensity": 77, "raman_active": true, "kinetic_energy": "O 88%", "motion": "stretches Al–O and Fe–O"}, {"frequency_cm-1": 583, "symmetry": "B (⊥ b)", "relative_intensity": 52, "raman_active": true, "kinetic_energy": "O 83%", "motion": "stretches Al–O and Fe–O"}, {"frequency_cm-1": 598, "symmetry": "A (∥ b)", "relative_intensity": 12, "raman_active": true, "kinetic_energy": "O 80%", "motion": "stretches Al–O and Fe–O"}, {"frequency_cm-1": 601, "symmetry": "B (⊥ b)", "relative_intensity": 100, "raman_active": true, "kinetic_energy": "O 85%", "motion": "stretches Fe–O and Al–O"}, {"frequency_cm-1": 609, "symmetry": "A (∥ b)", "relative_intensity": 0, "raman_active": true, "kinetic_energy": "O 88%", "motion": "stretches Al–O and Fe–O"}, {"frequency_cm-1": 610, "symmetry": "B (⊥ b)", "relative_intensity": 29, "raman_active": true, "kinetic_energy": "O 90%", "motion": "stretches Fe–O"}, {"frequency_cm-1": 626, "symmetry": "A (∥ b)", "relative_intensity": 37, "raman_active": true, "kinetic_energy": "O 87%", "motion": "stretches Fe–O"}, {"frequency_cm-1": 658, "symmetry": "A (∥ b)", "relative_intensity": 4, "raman_active": true, "kinetic_energy": "O 92%", "motion": "stretches Fe–O and Al–O"}, {"frequency_cm-1": 686, "symmetry": "B (⊥ b)", "relative_intensity": 0, "raman_active": true, "kinetic_energy": "O 91%", "motion": "stretches Fe–O and Al–O"}, {"frequency_cm-1": 700, "symmetry": "B (⊥ b)", "relative_intensity": 2, "raman_active": true, "kinetic_energy": "O 91%", "motion": "stretches Fe–O and Al–O"}, {"frequency_cm-1": 723, "symmetry": "B (⊥ b)", "relative_intensity": 0, "raman_active": true, "kinetic_energy": "O 90%", "motion": "stretches Fe–O"}, {"frequency_cm-1": 730, "symmetry": "A (∥ b)", "relative_intensity": 0, "raman_active": true, "kinetic_energy": "O 98%", "motion": "stretches Fe–O and Al–O"}, {"frequency_cm-1": 742, "symmetry": "B (⊥ b)", "relative_intensity": 6, "raman_active": true, "kinetic_energy": "O 89%", "motion": "stretches Fe–O"}, {"frequency_cm-1": 745, "symmetry": "A (∥ b)", "relative_intensity": 0, "raman_active": true, "kinetic_energy": "O 96%", "motion": "stretches Fe–O and Al–O"}]}, "ground_state": {"method": "r²SCAN+U", "program": "dft", "energy_above_hull_meV_per_atom": 53, "magnetic_order": "antiferromagnetic"}, "notes_on_the_results": {"notes": ["The Born charges, as means over directions and each element's atoms, are 1.96 for Cu, 3.05 for Fe, 3.31 for Al and −2.08 for O. A line's dipole needn't follow from the mean Born charges, since their principal values run from −3.22 to −1.37 for O.", "The remaining notes are on the crystal's structure and ground state.", "The crystal's relaxation began in space group P4_122 with 28 atoms in the primitive cell, and didn't keep that symmetry.", "The crystal has moments on Cu, which has no U, and in our tests on such compounds the gap in r²SCAN+U was typically a third of HSE06's."]}, "run_times": {"this_property": ["r²SCAN+U finite-difference Γ-point phonons with their ground state (56 atoms, 54 k-points, spin-polarised): 69 min on 16 vCPUs (AMD EPYC).", "r²SCAN+U single point with Berry-phase polarisation, 85 runs (56 atoms, 140 k-points, spin-polarised): 62 s to 10 min each on 16 vCPUs, summing to 6.4 h.", "HSE06 single point (56 atoms, 16 k-points, spin-polarised): 1.7 min on 16 vCPUs (AMD EPYC).", "HSE06 DFPT permittivity and Born charges with their ground state (56 atoms, 16 k-points, further k-points of its own for the field's response, spin-polarised): 51 min on 32 vCPUs (Intel Xeon).", "Together these used 149 vCPU-hours."]}}